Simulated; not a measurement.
{"formula": "IrPTe", "space_group": "Pbca", "property": "point defect", "of": {"defect": "P vacancy"}, "method": {"name": "HSE06 supercell at one k-point, with the atoms held where r²SCAN left them after a search in PBEsol, and corrected for its size", "program": "VASP 6.6.1, with our DFT code for the band gap and the permittivities, and pydefect 0.10.1 for the correction"}, "notes": ["Charges from +3 to −3 were calculated, in a supercell of 96 atoms whose images lie 12.2 Å apart. There, at one mean-value k-point, away from Γ, VASP relaxed 23 defect structures with PBEsol, and then, with r²SCAN, the best at each charge that the defect held. A relaxation stops, often at its first step in the second functional, once it is predicted to gain under 4 meV more in the first or 8 meV in the second, and that gain is counted. One that runs out of steps may have up to 50 meV left. The size correction (after Kumagai and Oba) uses a static permittivity of 20 to 24 by axis.", "The remaining notes are on the crystal's structure and ground state.", "A real form can lie above another if it is made at high pressure or temperature. DFT can also misrank two forms, as r²SCAN puts rutile above anatase, and hcp Co above bcc."], "caution": "Some of these results are doubtful; see the notes after them.", "structure": {"cell": {"a": 6.069, "b": 6.089, "c": 12.305}, "sites": [["Ir", "8c", 0.0209, 0.174, 0.1418], ["P", "8c", 0.123, 0.5455, 0.1898], ["Te", "8c", 0.1197, 0.2112, 0.9271]], "relaxed_in": "r²SCAN", "starting_structure": "a calculated one from the Materials Project"}, "values": {"host_band_gap_eV": 1.53, "stable_charges": [1, 0, -1, -2], "transition_levels": [{"charges": "+1/0", "above_valence_band_eV": 0.89, "below_conduction_band_eV": 0.64}, {"charges": "0/-1", "above_valence_band_eV": 1.13, "below_conduction_band_eV": 0.4}, {"charges": "-1/-2", "above_valence_band_eV": 1.36, "below_conduction_band_eV": 0.17}]}, "ground_state": {"method": "r²SCAN", "program": "our DFT code", "energy_above_hull_meV_per_atom": 36, "magnetic_order": "none"}, "notes_on_the_results": {"notes": ["VASP then ran HSE06 on five of the defect's structures and on the perfect cell, with the atoms held. Those are the states that were stable in r²SCAN or might become so, and the hybrid hasn't tested any other charge. The valence-band top is the perfect cell's highest level, moved by r²SCAN's step from its k-point to the true top, and the gap of 1.5 eV is HSE06's by our DFT code. These values leave out spin–orbit coupling, which hardly changes the ground state's gap.", "As the Fermi level rises through the gap, the defect's charge goes from +1 to 0, then −1, then −2. (+1/0) lies 0.89 eV above the valence-band top and 0.64 eV below the conduction-band bottom. (0/−1) lies 1.13 eV above the valence-band top and 0.40 eV below the conduction-band bottom. (−1/−2) lies 1.36 eV above the valence-band top and 0.17 eV below the conduction-band bottom.", "Counting from the valence-band top, the study from r²SCAN's energies, in the same gap, has (+1/0) at 0.96 eV.", "At a charge of +1, one Te atom nearby moves 2.0 Å, into the empty site, and then has 3 Ir at 2.62 to 2.73 Å. At a charge of 0, with one unpaired electron, one Te atom nearby moves 2.0 Å, into the empty site, and then has 3 Ir at 2.62 to 2.69 Å. At a charge of −1, one Te atom nearby moves 2.0 Å, into the empty site, and then has 3 Ir at 2.63 to 2.67 Å. At a charge of −2, with one unpaired electron and 60% of the atoms' spin on three Ir, one Te atom nearby moves 2.0 Å, into the empty site, and then has 3 Ir at 2.63 to 2.67 Å.", "This method has missed carriers that trap themselves on low-spin Co in its oxides, so it may miss one on Ir here, and a level near a band edge may in truth be deeper. That near the conduction-band bottom, and at so high a charge, (−1/−2) may not lie in the gap at all, given the error of the correction for the cell's size.", "At a charge of +1, 0, −1 and −2 it has in effect become Te on P's site beside a vacancy of Te. No barrier to that change was calculated, so a plain vacancy may persist, with other levels. Only the nearest neighbours are listed, so longer bonds may be left out.", "The charges 0 and −1 are stable by 0.12 eV at most, which is within this method's error, so they may not all be stable.", "The remaining notes are on the crystal's structure and ground state.", "Another structure of this formula, one built by analogy with a form of IrAsTe, in space group P2_13, lies 28 meV per atom below the crystal.", "Without spin–orbit coupling, a narrow gap in r²SCAN of a compound of Sb, Te, Hg or Tl can be too wide as well as too narrow."], "on_the_method": {"known_error": "This sort of defect wasn't checked systematically, but donors' levels deeper than 0.1 eV were 0.3 eV from measured ones on average, and anion vacancies' 0.5 eV."}}, "run_times": {"this_property": ["Our DFT code, r²SCAN single point (24 atoms, 24 k-points): 15 s on 4 vCPUs (AMD EPYC).", "Our DFT code, HSE06 single point with band energies (24 atoms, 75 k-points, bands at 4 k-points): 6.2 min on 32 vCPUs (AMD EPYC).", "Our DFT code, r²SCAN single point with band energies (24 atoms, 75 k-points, bands at 4 k-points): 10 s on 16 vCPUs (AMD EPYC).", "Our DFT code, r²SCAN DFPT Γ-point phonons, permittivity and Born charges with their ground state (24 atoms, 48 k-points, further k-points of its own for the field's response): 3.3 min on 16 vCPUs (AMD EPYC).", "pydefect, finite-size charge corrections, 31 runs: 2 to 3 s each on 4 vCPUs, summing to 75 s.", "Its runs, timed or not, include those on the perfect crystal, and the semilocal search for the defect's structures."]}}